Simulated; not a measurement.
{"material": "monolayer MoS₂ on AuAl₂(111)", "family": "contacts to monolayer semiconductors", "design": {"channel": "MoS2", "contact": "AuAl2", "face": null}, "system": "monolayer MoS₂ on AuAl₂(111)", "channel": "MoS₂", "contact": "AuAl₂", "contact_structure": "fluorite", "contact_face": "(111)", "method": "One unstrained sheet on a slab of the contact, relaxed in r²SCAN+rVV10 by our DFT code, with 0.1 eV of Gaussian smearing, from a structure that the learned potential PET-MAD had chosen and relaxed. The Fermi level and the electrostatic potential are from r²SCAN+rVV10 single points in our DFT code. The work of separation is from r²SCAN+rVV10 single points on the whole and its two parts, in our DFT code. The free sheet's HSE06 band edges, from our DFT code, with corrections for spin–orbit coupling and the k-mesh from r²SCAN+rVV10 in VASP 6.6.1 (our patched build), are placed by the electrostatic potential at the sheet's innermost atoms. The values are the cells' weighted mean. The sheet can shift the work function even of this contact's underside, so that is taken from a single point on each bare slab, with the contact's atoms left in place, in r²SCAN+rVV10 in our DFT code. The change in the vacuum level is counted from that bare underside too, so it includes any change that the sheet makes by moving the contact's top atoms.", "check_against_measurements": {"summary": "Against published spectra of 18 monolayers on clean conductors (such as those of Bruix et al.), hole barriers were 0.20 eV off (root mean square, and 0.64 at worst), and the change from one channel to another 0.13 eV off, while three monolayer transistors' electron barriers (Xing et al. and Liu et al.) were 0.16 to 0.63 eV under the calculated ones. The change from one contact to another is much less sure: in those spectra it was 0.23 eV off, no better than predicting no change (0.20), and in devices, mostly of thicker flakes that were calculated as one sheet, it was 0.34 eV off against 0.42, a gain that rests on one laboratory's series, with only 5 of 14 large calculated changes measured at half their size or more. One more measured contact gave no result, as its relaxation didn't settle. A later comparison, with one spectrum each of MoSSe, WSSe, PtTe₂, phosphorene, arsenene and PbI₂ (such as that of Sakano et al.), was worse: their hole barriers were 0.38 eV off (0.73 for phosphorene), and a change of channel 0.41 eV, against 0.73 for predicting none. Beyond those, only the dichalcogenides of Mo and W, PtSe₂, InSe and GaSe were compared. The other properties, the metallic compounds and most of the other contacts weren't.", "properties": {"electron barrier": {"bar": "missed, with an error of 0.23 eV in a change of contact in spectra, against 0.20 for predicting no change, though it met the bar in devices and, over all the spectra, for a change of channel", "least_change_taken_as_resolved": "0.45 eV"}, "hole barrier": {"bar": "missed, with an error of 0.23 eV in a change of contact in spectra, against 0.20 for predicting no change, though it met the bar in devices and, over all the spectra, for a change of channel", "least_change_taken_as_resolved": "0.45 eV"}}, "failed": {"a barrier's change between two contacts, against spectra": "an error in a change of 0.23 eV, against a bar of 0.40 and 0.20 for predicting no change, though it beat that against devices"}}, "limits": "This is an ideal, clean and static contact to an undoped sheet, unlike a metal that is evaporated straight onto one. The free sheet's edges are moved rigidly, which leaves out the contact's screening of the gap and the mixing of their states. Barriers read from transistors can be far lower. Only pure Fe, Co and Ni have spin, and no charge density wave is looked for, though a contact's free top layer can relax into one. A thin slab's work function and the change in its vacuum level swing with its thickness, and the sheet can settle differently on each slab. Here the two slabs' changes are 0.01 eV apart (0.2% of the work function).", "definitions": "The electron barrier is the sheet's conduction edge less the Fermi level, and the hole barrier the Fermi level less its valence edge. The spacing is between the two facing planes of atoms. The work of separation parts the two without letting either relax.", "free_sheet": {"structure": "2H", "lattice_A": [3.172, 3.172], "ionisation_energy_eV": 6.305, "electron_affinity_eV": 4.228}, "values": {"electron_barrier_eV": 0.493, "hole_barrier_eV": 1.585, "work_function_of_slab_underside_eV": 4.374, "vacuum_level_change_on_adding_sheet_eV": 0.359, "rigid_work_of_separation_J_per_m2": 0.724, "spacing_between_outer_planes_A": 2.38}, "cells": [{"contact_thickness": "9 planes", "contact_strains": [-0.0102, -0.0102], "area_A2": 61.01, "weight": 0.5, "values": {"electron_barrier_eV": 0.487, "hole_barrier_eV": 1.591, "work_function_of_slab_underside_eV": 4.372, "vacuum_level_change_on_adding_sheet_eV": 0.355, "rigid_work_of_separation_J_per_m2": 0.744, "spacing_between_outer_planes_A": 2.352}, "largest_force_eV_per_A": 0.005, "structure_from_learned_potential": {"cell_A": [[-1.586, 8.242, 0.0], [-6.345, -5.495, 0.0], [0.0, 0.0, 28.047]], "symbols": ["Mo", "S", "S", "Mo", "S", "S", "Mo", "S", "S", "Mo", "S", "S", "Mo", "S", "S", "Mo", "S", "S", "Mo", "S", "S", "Al", "Al", "Al", "Al", "Au", "Au", "Au", "Au", "Al", "Al", "Al", "Al", "Al", "Al", "Al", "Al", "Au", "Au", "Au", "Au", "Al", "Al", "Al", "Al", "Al", "Al", "Al", "Al", "Au", "Au", "Au", "Au", "Al", "Al", "Al", "Al"], "positions_A": [[-10.3, -2.304, 19.429], [-10.286, -0.459, 20.984], [-10.366, -0.445, 17.851], [-11.911, 0.463, 19.464], [-11.897, 2.29, 21.015], [-11.9, 2.292, 17.876], [-8.718, 0.44, 19.384], [-8.713, 2.248, 20.983], [-8.661, 2.313, 17.852], [-10.304, 3.183, 19.429], [-10.318, 5.004, 21.014], [-10.315, 4.998, 17.877], [-5.549, 0.44, 19.429], [-5.527, 2.267, 21.013], [-5.519, 2.27, 17.876], [-7.101, 3.194, 19.462], [-7.133, 5.018, 21.047], [-7.13, 5.019, 17.931], [-8.728, 5.906, 19.463], [-8.74, 7.774, 20.984], [-8.712, 7.698, 17.852], [-0.806, 4.199, 15.467], [-3.97, 1.374, 15.46], [-0.067, -0.051, 15.466], [-3.1, -2.779, 15.469], [-2.417, -0.483, 14.627], [-5.554, -3.207, 14.748], [-3.138, 3.643, 14.627], [-6.352, 0.954, 14.624], [-1.565, 1.805, 13.821], [-4.796, -0.926, 13.821], [-2.384, 5.952, 13.796], [-5.545, 3.238, 13.821], [-6.345, 0.916, 12.06], [-3.172, 3.663, 12.06], [-5.552, -3.205, 12.06], [-2.379, -0.458, 12.06], [-1.586, 1.832, 11.191], [-4.758, -0.916, 11.191], [-2.379, 5.952, 11.191], [-5.552, 3.205, 11.191], [-0.793, 4.121, 10.257], [-3.965, 1.374, 10.257], [0.0, 0.0, 10.257], [-3.172, -2.747, 10.257], [-5.552, 3.205, 8.59], [-2.379, 5.952, 8.59], [-4.758, -0.916, 8.59], [-1.586, 1.832, 8.59], [-0.793, 4.121, 7.623], [-3.965, 1.374, 7.623], [0.0, 0.0, 7.623], [-3.172, -2.747, 7.623], [-6.345, 0.916, 7.0], [-3.172, 3.663, 7.0], [-5.552, -3.205, 7.0], [-2.379, -0.458, 7.0]]}, "structure_after_dft": {"cell_A": [[-1.586, 8.242, 0.0], [-6.345, -5.495, 0.0], [0.0, 0.0, 28.047]], "symbols": ["Mo", "S", "S", "Mo", "S", "S", "Mo", "S", "S", "Mo", "S", "S", "Mo", "S", "S", "Mo", "S", "S", "Mo", "S", "S", "Al", "Al", "Al", "Al", "Au", "Au", "Au", "Au", "Al", "Al", "Al", "Al", "Al", "Al", "Al", "Al", "Au", "Au", "Au", "Au", "Al", "Al", "Al", "Al", "Al", "Al", "Al", "Al", "Au", "Au", "Au", "Au", "Al", "Al", "Al", "Al"], "positions_A": [[-10.3, -2.297, 19.402], [-10.29, -0.453, 20.944], [-10.366, -0.445, 17.811], [-11.924, 0.455, 19.442], [-11.897, 2.297, 20.974], [-11.904, 2.307, 17.828], [-8.719, 0.447, 19.357], [-8.712, 2.258, 20.944], [-8.668, 2.32, 17.812], [-10.305, 3.189, 19.402], [-10.318, 5.011, 20.973], [-10.323, 5.0, 17.828], [-5.551, 0.45, 19.402], [-5.527, 2.275, 20.973], [-5.514, 2.276, 17.827], [-7.109, 3.219, 19.441], [-7.132, 5.026, 21.021], [-7.132, 5.026, 17.886], [-8.709, 5.909, 19.441], [-8.74, 7.778, 20.944], [-8.709, 7.709, 17.812], [-0.804, 4.185, 15.463], [-3.964, 1.373, 15.516], [-0.051, -0.046, 15.464], [-3.107, -2.772, 15.464], [-2.408, -0.473, 14.624], [-5.55, -3.207, 14.755], [-3.145, 3.642, 14.624], [-6.34, 0.946, 14.624], [-1.567, 1.805, 13.848], [-4.788, -0.92, 13.848], [-2.378, 5.951, 13.836], [-5.537, 3.231, 13.848], [-6.345, 0.916, 12.056], [-3.172, 3.663, 12.056], [-5.552, -3.205, 12.056], [-2.379, -0.458, 12.056], [-1.586, 1.832, 11.234], [-4.758, -0.916, 11.234], [-2.379, 5.952, 11.234], [-5.552, 3.205, 11.234], [-0.793, 4.121, 10.309], [-3.965, 1.374, 10.309], [0.0, 0.0, 10.309], [-3.172, -2.747, 10.309], [-5.552, 3.205, 8.599], [-2.379, 5.952, 8.599], [-4.758, -0.916, 8.599], [-1.586, 1.832, 8.599], [-0.793, 4.121, 7.712], [-3.965, 1.374, 7.712], [0.0, 0.0, 7.712], [-3.172, -2.747, 7.712], [-6.345, 0.916, 6.958], [-3.172, 3.663, 6.958], [-5.552, -3.205, 6.958], [-2.379, -0.458, 6.958]]}}, {"contact_thickness": "12 planes", "contact_strains": [-0.0102, -0.0102], "area_A2": 61.01, "weight": 0.5, "values": {"electron_barrier_eV": 0.499, "hole_barrier_eV": 1.579, "work_function_of_slab_underside_eV": 4.376, "vacuum_level_change_on_adding_sheet_eV": 0.364, "rigid_work_of_separation_J_per_m2": 0.705, "spacing_between_outer_planes_A": 2.407}, "largest_force_eV_per_A": 0.007, "structure_from_learned_potential": {"cell_A": [[-1.586, 8.242, 0.0], [-6.345, -5.495, 0.0], [0.0, 0.0, 31.558]], "symbols": ["Mo", "S", "S", "Mo", "S", "S", "Mo", "S", "S", "Mo", "S", "S", "Mo", "S", "S", "Mo", "S", "S", "Mo", "S", "S", "Al", "Al", "Al", "Al", "Au", "Au", "Au", "Au", "Al", "Al", "Al", "Al", "Al", "Al", "Al", "Al", "Au", "Au", "Au", "Au", "Al", "Al", "Al", "Al", "Al", "Al", "Al", "Al", "Au", "Au", "Au", "Au", "Al", "Al", "Al", "Al", "Al", "Al", "Al", "Al", "Au", "Au", "Au", "Au", "Al", "Al", "Al", "Al"], "positions_A": [[-5.544, -2.316, 22.939], [-5.558, -0.495, 24.525], [-5.556, -0.501, 21.387], [-7.127, 0.439, 22.939], [-7.113, 2.283, 24.494], [-7.193, 2.297, 21.361], [-3.968, 0.406, 22.973], [-3.981, 2.275, 24.494], [-3.952, 2.198, 21.362], [-5.544, 3.182, 22.894], [-5.539, 4.991, 24.493], [-5.487, 5.056, 21.362], [-0.806, 0.458, 22.974], [-0.792, 2.285, 24.525], [-0.795, 2.288, 21.386], [-2.375, 3.183, 22.939], [-2.353, 5.01, 24.523], [-2.345, 5.011, 21.386], [-3.927, 5.936, 22.973], [-3.959, 7.76, 24.558], [-3.957, 7.762, 21.44], [-0.798, 4.12, 18.977], [-3.978, 1.45, 18.978], [0.072, -0.032, 18.98], [-3.239, -2.798, 18.977], [-2.381, -0.46, 18.265], [-5.59, -3.23, 18.14], [-3.18, 3.701, 18.138], [-6.31, 0.893, 18.14], [-1.624, 1.822, 17.338], [-4.736, -0.943, 17.337], [-2.374, 5.984, 17.338], [-5.557, 3.203, 17.313], [-6.345, 0.916, 15.567], [-3.172, 3.663, 15.567], [-5.552, -3.205, 15.567], [-2.379, -0.458, 15.567], [-1.586, 1.832, 14.708], [-4.758, -0.916, 14.708], [-2.379, 5.952, 14.708], [-5.552, 3.205, 14.708], [-0.793, 4.121, 13.784], [-3.965, 1.374, 13.784], [0.0, 0.0, 13.784], [-3.172, -2.747, 13.784], [-5.552, 3.205, 12.096], [-2.379, 5.952, 12.096], [-4.758, -0.916, 12.096], [-1.586, 1.832, 12.096], [-0.793, 4.121, 11.184], [-3.965, 1.374, 11.184], [0.0, 0.0, 11.184], [-3.172, -2.747, 11.184], [-6.345, 0.916, 10.263], [-3.172, 3.663, 10.263], [-5.552, -3.205, 10.263], [-2.379, -0.458, 10.263], [-3.172, -2.747, 8.59], [0.0, 0.0, 8.59], [-3.965, 1.374, 8.59], [-0.793, 4.121, 8.59], [-6.345, 0.916, 7.622], [-3.172, 3.663, 7.622], [-5.552, -3.205, 7.622], [-2.379, -0.458, 7.622], [-5.552, 3.205, 7.0], [-2.379, 5.952, 7.0], [-4.758, -0.916, 7.0], [-1.586, 1.832, 7.0]]}, "structure_after_dft": {"cell_A": [[-1.586, 8.242, 0.0], [-6.345, -5.495, 0.0], [0.0, 0.0, 31.558]], "symbols": ["Mo", "S", "S", "Mo", "S", "S", "Mo", "S", "S", "Mo", "S", "S", "Mo", "S", "S", "Mo", "S", "S", "Mo", "S", "S", "Al", "Al", "Al", "Al", "Au", "Au", "Au", "Au", "Al", "Al", "Al", "Al", "Al", "Al", "Al", "Al", "Au", "Au", "Au", "Au", "Al", "Al", "Al", "Al", "Al", "Al", "Al", "Al", "Au", "Au", "Au", "Au", "Al", "Al", "Al", "Al", "Al", "Al", "Al", "Al", "Au", "Au", "Au", "Au", "Al", "Al", "Al", "Al"], "positions_A": [[-5.545, -2.311, 22.936], [-5.559, -0.489, 24.506], [-5.557, -0.497, 21.366], [-7.128, 0.447, 22.936], [-7.116, 2.289, 24.478], [-7.192, 2.296, 21.345], [-3.952, 0.412, 22.973], [-3.982, 2.28, 24.477], [-3.95, 2.212, 21.346], [-5.546, 3.189, 22.89], [-5.541, 5.0, 24.477], [-5.498, 5.062, 21.346], [-0.817, 0.45, 22.974], [-0.795, 2.292, 24.507], [-0.802, 2.293, 21.368], [-2.38, 3.191, 22.936], [-2.354, 5.018, 24.506], [-2.348, 5.023, 21.366], [-3.938, 5.958, 22.973], [-3.96, 7.768, 24.553], [-3.96, 7.768, 21.423], [-0.792, 4.12, 18.954], [-3.976, 1.437, 18.959], [0.065, -0.026, 18.959], [-3.224, -2.794, 18.96], [-2.378, -0.461, 18.23], [-5.577, -3.223, 18.115], [-3.172, 3.69, 18.115], [-6.317, 0.899, 18.115], [-1.613, 1.824, 17.344], [-4.739, -0.94, 17.344], [-2.369, 5.977, 17.344], [-5.551, 3.203, 17.323], [-6.345, 0.916, 15.557], [-3.172, 3.663, 15.557], [-5.552, -3.205, 15.557], [-2.379, -0.458, 15.557], [-1.586, 1.832, 14.704], [-4.758, -0.916, 14.704], [-2.379, 5.952, 14.704], [-5.552, 3.205, 14.704], [-0.793, 4.121, 13.817], [-3.965, 1.374, 13.817], [0.0, 0.0, 13.817], [-3.172, -2.747, 13.817], [-5.552, 3.205, 12.078], [-2.379, 5.952, 12.078], [-4.758, -0.916, 12.078], [-1.586, 1.832, 12.078], [-0.793, 4.121, 11.222], [-3.965, 1.374, 11.222], [0.0, 0.0, 11.222], [-3.172, -2.747, 11.222], [-6.345, 0.916, 10.29], [-3.172, 3.663, 10.29], [-5.552, -3.205, 10.29], [-2.379, -0.458, 10.29], [-3.172, -2.747, 8.589], [0.0, 0.0, 8.589], [-3.965, 1.374, 8.589], [-0.793, 4.121, 8.589], [-6.345, 0.916, 7.693], [-3.172, 3.663, 7.693], [-5.552, -3.205, 7.693], [-2.379, -0.458, 7.693], [-5.552, 3.205, 6.943], [-2.379, 5.952, 6.943], [-4.758, -0.916, 6.943], [-1.586, 1.832, 6.943]]}}], "run_times": ["starting structure from the learned potential PET-MAD, 2 runs (57 to 69 atoms): 42 to 46 s each on 16 vCPUs (AMD EPYC).", "r²SCAN+rVV10 relaxation in our DFT code, 2 runs (57 to 69 atoms): 150 to 247 s each on 16 vCPUs (AMD EPYC).", "r²SCAN+rVV10 single point in our DFT code (57 atoms): 170 s on 16 vCPUs (Intel Xeon).", "r²SCAN+rVV10 single points on the whole and its two parts in our DFT code, 2 runs (57 to 69 atoms): 96 to 131 s each on 16 vCPUs (AMD EPYC).", "r²SCAN+rVV10 single point in our DFT code (69 atoms): 149 s on 60 vCPUs (AMD EPYC).", "single point in r²SCAN+rVV10, in our DFT code (36 atoms): 117 s on 8 vCPUs (Intel Xeon).", "single point in r²SCAN+rVV10, in our DFT code (48 atoms): 44 s on 16 vCPUs (AMD EPYC)."]}